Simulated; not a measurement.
{"formula": "SrPt(PO4)2", "space_group": "C2/c", "property": "dielectric response", "method": {"name": "r²SCAN perturbation theory, at 0 K", "program": "dft", "known_error": "In our tests against measurements, in r²SCAN, electronic permittivities under 5, in transition metals' compounds, were typically 10% off (4 crystals), and static ones under 20 were 4% off (85, mostly measured at room temperature)."}, "notes": ["The indices and the reflectance, at normal incidence, hold well below the gap and above the vibrations, and the polarisability is by Clausius and Mossotti's relation. A single permittivity is a mean over directions, and the single index and the reflectance follow from the mean electronic permittivity. The principal indices are listed lowest first, and the birefringence is their spread.", "Tensors have x along a and y in the plane of a and b, and a Born tensor is that of the atom at its site's listed position, with a row for each direction of the field. An element's sites are numbered in the structure's order.", "The listed frequencies are harmonic, at Γ and transverse, with each degenerate set given once. Stability away from Γ wasn't calculated.", "The values leave out spin–orbit coupling.", "The remaining notes are on the crystal's structure and ground state.", "In our tests on compounds of Rh, Ir, Pd, Pt or Au with oxygen or a halogen, the gap in r²SCAN was typically 30 to 50% narrower than HSE06's, which may itself be too wide."], "values": {"static_permittivity": 7.68, "electronic_permittivity": 3.55, "ionic_permittivity": 4.13, "refractive_index": 1.88, "principal_refractive_indices": [1.804, 1.897, 1.95], "birefringence": 0.147, "reflectance_below_the_gap": 0.094, "electronic_polarisability_Å3_per_formula_unit": 16.9, "static_permittivity_tensor": [[6.51, 0, -0.54], [0, 9.18, 0], [-0.54, 0, 7.35]], "electronic_permittivity_tensor": [[3.25, 0, -0.01], [0, 3.8, 0], [-0.01, 0, 3.6]], "born_charges_e": [{"site": "Sr", "mean": 2.68, "tensor": [[3.17, 0, 0.62], [0, 2.18, 0], [0.4, 0, 2.71]]}, {"site": "Pt", "mean": 3.18, "tensor": [[2.75, -0.01, -0.57], [0.05, 3.42, 0.07], [-0.39, -0.06, 3.36]]}, {"site": "P", "mean": 4.03, "tensor": [[3.53, -0.18, 0.52], [0, 4.92, 0.43], [-1.66, -0.25, 3.64]]}, {"site": "O1", "mean": -1.81, "tensor": [[-1.76, 0.3, -0.68], [0.15, -1.52, 0.05], [-0.24, 0.2, -2.14]]}, {"site": "O2", "mean": -1.78, "tensor": [[-1.22, -0.08, -0.27], [0, -2.76, -0.91], [-0.03, -1.04, -1.37]]}, {"site": "O3", "mean": -1.79, "tensor": [[-1.16, -0.15, -0.27], [-0.11, -2.62, -1.34], [0.06, -1.02, -1.6]]}, {"site": "O4", "mean": -1.58, "tensor": [[-2.35, 0.01, 0.68], [0, -0.82, 0], [1.87, 0.05, -1.56]]}], "infrared_active_frequencies_cm-1": [94, 103, 103, 116, 172, 174, 177, 184, 212, 213, 223, 262, 290, 303, 310, 347, 371, 408, 440, 450, 499, 505, 545, 559, 584, 586, 677, 705, 886, 891, 924, 938, 1022, 1025, 1119, 1130], "permittivity_that_each_adds": [0.36, 0.04, 0.64, 0.05, 0.46, 0.08, 0.28, 0.01, 0.33, 0.01, 0.01, 0.01, 0.03, 0.36, 0.13, 0.01, 0.01, 0.01, 0.03, 0.04, 0.11, 0.01, 0.07, 0.0, 0.01, 0.01, 0.07, 0.0, 0.46, 0.0, 0.15, 0.0, 0.19, 0.0, 0.14, 0.0], "other_optical_frequencies_cm-1": [75, 123, 126, 146, 153, 155, 163, 165, 225, 233, 255, 273, 315, 352, 377, 408, 419, 470, 495, 530, 538, 564, 567, 648, 660, 952, 956, 974, 975, 1075, 1116, 1183, 1210], "highest_polar_longitudinal_frequency_cm-1": 1195}, "structure": {"cell": {"a": 16.495, "b": 5.166, "c": 7.994, "beta": 115.53}, "sites": [["Sr", "4e", 0, 0.6855, 0.25], ["Pt", "4c", 0.25, 0.25, 0], ["P", "8f", 0.1463, 0.2407, 0.2633], ["O", "8f", 0.0545, 0.2783, 0.1058], ["O", "8f", 0.1429, 0.0224, 0.8594], ["O", "8f", 0.1594, 0.4621, 0.4072], ["O", "8f", 0.2289, 0.2368, 0.2246]], "relaxed_in": "r²SCAN", "starting_structure": "a guess, made by putting other elements into another crystal's structure, and relaxing or resizing it with learned potentials"}, "ground_state": {"method": "r²SCAN", "program": "dft", "energy_above_hull_meV_per_atom": 0, "magnetic_order": "none"}, "notes_on_the_results": {"notes": ["Of the 4.13 that the ions add to the mean permittivity, 0.64 comes from the vibration at 103 cm⁻¹ (kinetic energy 61% Sr, 22% Pt and 15% O), 0.46 from that at 172 cm⁻¹ (67% Sr, 17% O and 15% Pt) and 0.46 from that at 886 cm⁻¹ (66% O and 33% P). The lowest vibration that adds 0.1 or more is at 94 cm⁻¹ (70% Sr and 20% Pt), and adds 0.36. The polar vibrations' mean frequency, weighted by what each adds and taken over inverse squares, is 165 cm⁻¹.", "The lowest optical vibration's kinetic energy is 76% Sr and 22% O, and the highest one's 58% O and 42% P.", "The structure's symmetry forbids piezoelectricity."]}, "run_times": {"this_property": ["r²SCAN DFPT Γ-point phonons, permittivity and Born charges with their ground state (24 atoms, 48 k-points, further k-points of its own for the field's response): 67 s on 16 vCPUs (AMD EPYC)."]}}